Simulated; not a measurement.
{"formula": "CsCuZrTeS2", "space_group": "Cmcm", "property": "plasma frequency and Fermi velocity", "method": {"name": "r²SCAN+rVV10", "program": "The DFT code and BoltzTraP2 26.3.1", "known_error": "In our tests on 28 metals, its plasma frequencies missed the measured ones by 13% in the median and were mostly too high, most of all in the magnets Fe and FeSn, at 1.7 and 2.6 times the measured."}, "notes": ["BoltzTraP2 interpolated the bands from 327 irreducible k-points. The sums over the Fermi surface are at 300 K, without spin–orbit coupling. The plasma frequency is Drude's, unscreened. All electrons are taken to have one mean free path λ, which isn't calculated. Correlations that make electrons heavier are left out.", "The remaining notes are on the crystal's structure and ground state.", "r²SCAN+rVV10 puts Cu's and Ag's filled d levels too high, so such a compound's gap is typically 0.6 to 1.1 eV too narrow, and can close."], "caution": "Some of these results are doubtful; see the notes after them.", "values": {"plasma_frequency_eV": 0.32, "rms_fermi_velocity_1e5_m_per_s": 1.97, "resistivity_times_mean_free_path_1e-16_ohm_m2": null, "lowest_plasma_frequency_eV": 0.05, "highest_plasma_frequency_eV": 0.48, "resistivity_times_mean_free_path_along_best_axis_1e-16_ohm_m2": 508, "resistivity_times_mean_free_path_along_worst_axis_1e-16_ohm_m2": null}, "structure": {"cell": {"a": 3.852, "b": 16.588, "c": 10.397}, "sites": [["Cs", "4c", 0, 0.2255, 0.25], ["Cu", "4c", 0, 0.5237, 0.25], ["Zr", "4a", 0, 0, 0], ["Te", "4c", 0, 0.9191, 0.25], ["S", "8f", 0, 0.403, 0.5653]], "relaxed_in": "r²SCAN+rVV10", "starting_structure": "a calculated one from the Open Quantum Materials Database"}, "ground_state": {"method": "r²SCAN+rVV10", "program": "dft", "energy_above_hull_meV_per_atom": 44, "magnetic_order": "none"}, "notes_on_the_results": {"notes": ["The plasma frequency is 0.48 eV along a, 0.27 along c and 0.05 along b, with a root mean square of 0.32. On their own k-mesh, these sums have 0.028 states per eV and atom at the Fermi level.", "The resistivity times λ is 508 × 10⁻¹⁶ Ω m² along a, 1400 along c and 21000 along b, with a harmonic mean of 1100. A product of over 999 isn't given as a value, since it is only rough, and the k-mesh's noise can make it far too low.", "A plasma frequency under 0.2 eV may be mostly the k-mesh's noise.", "In this method it has few carriers, whose number rests on a slight overlap of the bands, so these figures are only rough."]}, "run_times": {"this_property": ["r²SCAN+rVV10 single point with band energies, 5 runs (12 atoms, 144 k-points): from 14 s (bands at 54 k-points) to 44 s (bands at 320 k-points) on 16 vCPUs (Intel Xeon), summing to 2.0 min.", "BoltzTraP2, band interpolation and Boltzmann transport, 3 runs (12 atoms, 3 bands): from 3 s (54 irreducible k-points) to 3 s (327 irreducible k-points) on 4 vCPUs (AMD EPYC), summing to 9 s.", "Together these used 33 vCPU-minutes."]}}